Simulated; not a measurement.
{"formula": "Mg3MoPt12", "space_group": "P4/mmm", "property": "magnetic ground state among collinear orders", "method": {"name": "r²SCAN", "program": "dft", "known_error": "On metals with no moment on V to Ni or in an f shell in our tests, it told rightly whether a magnet has a net moment or is an antiferromagnet in 4 of 7, gave moments to 7 of 18 that have no magnetic order, and made weak magnets' moments several times too large. Its competing phases and elements may have used any of our builds. Put on one zero, their energies agreed within 0.13 meV per atom in nine of ten, but about one magnetic run in fifty ended in another state."}, "notes": ["The moments are spins alone, and a site's is that within a sphere whose radius is about 0.4 of its atom's shortest bond.", "The values with spin–orbit coupling rest on a further run, with no atom moved and the spins started along c. All the others leave it out."], "caution": "Some of these results are doubtful; see the notes after them.", "structure": {"cell": {"a": 3.926, "c": 15.745}, "sites": [["Mg", "1a", 0, 0, 0], ["Mg", "2g", 0, 0, 0.2468], ["Mo", "1b", 0, 0, 0.5], ["Pt", "1c", 0.5, 0.5, 0], ["Pt", "1d", 0.5, 0.5, 0.5], ["Pt", "2h", 0.5, 0.5, 0.2508], ["Pt", "4i", 0, 0.5, 0.1246], ["Pt", "4i", 0, 0.5, 0.3779]], "relaxed_in": "r²SCAN", "starting_structure": "a calculated one from the Alexandria database"}, "values": {"magnetic_order": "antiferromagnetic", "kind_of_order_is_decided_in_this_method": false, "net_moment_μB_per_formula_unit": 0.0, "site_moments_μB": {"Mo": [0.44, -0.44]}, "with_spin_orbit": {"sizes_of_spin_moments_μB": {"Mo": 0.45}}, "without_it_on_the_same_k_points": {"sizes_of_spin_moments_μB": {"Mo": 0.46}}, "list_of_orders": [{"order": "parallel spins", "energy_meV_per_magnetic_atom": 0}, {"order": "the ground state's order (spins opposed in none of the Mo–Mo pairs at 3.93 Å and all at 15.74 Å)", "energy_meV_per_magnetic_atom": 0.9}, {"order": "no moments", "energy_meV_per_magnetic_atom": 6.3}, {"order": "spins opposed in all of the Mo–Mo pairs at 3.93 Å and none at 15.74 Å (0.2 μB on Mo)", "energy_meV_per_magnetic_atom": 9.4}]}, "ground_state": {"method": "r²SCAN", "program": "dft", "energy_above_hull_meV_per_atom": 2}, "notes_on_the_results": {"notes": ["By their coarse meshes of k-points, the list's energies can be several meV off.", "The magnetic order is undecided, since the lowest states are too close to rank with confidence. One of them has a net moment of 0.5 μB per formula unit, and the values are for another. Spins are parallel out to 15.70 Å, and opposed in all of the Mo–Mo pairs at 15.74 Å and in none at 16.19 Å. The spins form alternating (001) layers, 15.7 Å apart. DFT often gives a metal weak moments that the real one lacks, so this one's may not be real.", "This is the lowest state found from eight collinear starts. The list's distances and energies, per Mo, are from rougher runs with fewer k-points, on the structure relaxed from parallel spins. With the full k-points, and relaxed only where that promised a gain, this state lies 0.6 meV per Mo below parallel spins. Relaxing this order promised next to no gain, so its structure is the one to which the parallel start relaxed. The list leaves out further states, from +10.1 up."]}}